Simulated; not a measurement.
{"formula": "KNa2Mg2H7", "space_group": "I4/mmm", "property": "Bader charges", "method": {"name": "r²SCAN+rVV10, with Bader's analysis of the density", "program": "our DFT code", "known_error": "In our tests on over 100 crystals, our DFT code's and VASP's mean charges of an element differed by 0.01 e in the median, and by about 0.3 e at most, in perchlorates, where our DFT code's match a calculation with all the electrons."}, "notes": ["A Bader charge is not an oxidation state: in a salt it's usually smaller, and in an alloy it also counts how the atoms share the space.", "Our own script averages the atoms' charges, and gives any maximum of the density on a bond between two like atoms of a non-metal or metalloid to those atoms.", "The remaining notes are on the crystal's structure and ground state.", "The gap in r²SCAN+rVV10 is typically 20 to 30% too narrow, by our tests."], "structure": {"cell": {"a": 3.87, "c": 19.88}, "sites": [["K", "2a", 0, 0, 0], ["Na", "4e", 0, 0, 0.1885], ["Mg", "4e", 0, 0, 0.3973], ["H", "2b", 0, 0, 0.5], ["H", "4e", 0, 0, 0.2998], ["H", "8g", 0, 0.5, 0.1018]], "relaxed_in": "r²SCAN+rVV10", "starting_structure": "a calculated one, made by putting other elements into a structure from the Materials Project or the Crystallography Open Database and relaxing it with the learned potential PET-OMat"}, "values": {"mean_charges_e": {"K": 0.77, "Na": 0.86, "Mg": 1.65, "H": -0.83}, "mean_basin_volumes_Å3": {"K": 18.2, "Na": 10.0, "Mg": 5.8, "H": 14.1}}, "ground_state": {"method": "r²SCAN+rVV10", "program": "our DFT code", "energy_above_hull_meV_per_atom": 14, "magnetic_order": "none"}, "run_times": {"this_property": ["Our DFT code, r²SCAN+rVV10 single point with Bader charges (12 atoms, 256 k-points): 11 s on 4 vCPUs (Intel Xeon)."]}}